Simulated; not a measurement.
{"formula": "SrCN2", "space_group": "Pnma", "property": "Seebeck coefficient against doping and temperature", "of": {"carriers": "holes"}, "method": {"name": "Boltzmann equation at a constant relaxation time, on r²SCAN's bands with spin–orbit coupling", "program": "The DFT code and BoltzTraP2 26.3.1", "known_error": "In our only tests with gaps over 1 eV in r²SCAN, on three oxides and TiCoSb, whose gaps reach 2.2 eV, it fell short of all 14 measured coefficients, typically by a third. Our checks add no k-points between the lines that a note describes, so a value can occasionally be off by several times what they show, above all where many bands cross near an edge, as in a supercell."}, "notes": ["Each mass is that of one parabolic band with as many holes and the same conductivity or Seebeck coefficient.", "While one sign of carrier conducts, the coefficient depends on how the relaxation time changes with energy, and not on its length. The second set of values has scattering in proportion to the density of states, which in doped crystals missed measurements by more, nearly always falling short, and sometimes had the wrong sign.", "Doping only moves the Fermi level in the static crystal's bands, which is crude at 10²¹ per cm³. Phonon drag and polarons are left out, and whether the crystal can be so doped or so heated isn't calculated.", "The remaining notes are on the crystal's structure and ground state.", "The gap in r²SCAN is typically 20 to 30% too narrow, by our tests."], "caution": "Some of these results are doubtful; see the notes after them.", "structure": {"cell": {"a": 12.448, "b": 3.966, "c": 5.401}, "sites": [["Sr", "4c", 0.1308, 0.25, 0.1131], ["C", "4c", 0.377, 0.25, 0.1143], ["N", "4c", 0.3274, 0.25, 0.9168], ["N", "4c", 0.4234, 0.25, 0.3151]], "relaxed_in": "r²SCAN", "starting_structure": "a calculated one from the Materials Project"}, "values": {"net_doping_per_cm3": [1e+18, 1e+19, 1e+20, 1e+21], "seebeck_coefficient_microvolt_per_K": {"300 K": [618, 420, 226, 99], "600 K": [740, 542, 348, 183], "900 K": [812, 614, 418, 232]}, "seebeck_coefficient_with_scattering_by_density_of_states_microvolt_per_K": {"300 K": [585, 387, 188, 18], "600 K": [658, 459, 262, 84], "900 K": [720, 522, 324, 140]}, "seebeck_coefficient_by_axis_microvolt_per_K": {"a": {"300 K": [881, 683, 483, 226], "600 K": [892, 693, 491, 268], "900 K": [885, 686, 486, 279]}, "b": {"300 K": [606, 407, 211, 72], "600 K": [712, 514, 320, 159], "900 K": [793, 595, 399, 219]}, "c": {"300 K": [620, 422, 228, 95], "600 K": [735, 537, 342, 174], "900 K": [805, 607, 410, 224]}}, "conductivity_over_relaxation_time_1e18_per_ohm_m_s": {"300 K": [0.018, 0.18, 1.8, 14], "600 K": [0.015, 0.15, 1.4, 13], "900 K": [0.012, 0.12, 1.2, 11]}, "conductivity_over_relaxation_time_by_axis_1e18_per_ohm_m_s": {"a": {"300 K": [0.00076, 0.0077, 0.093, 3.8], "600 K": [0.0036, 0.037, 0.38, 5.4], "900 K": [0.005, 0.05, 0.51, 5.6]}, "b": {"300 K": [0.022, 0.22, 2.1, 13], "600 K": [0.015, 0.15, 1.4, 11], "900 K": [0.011, 0.11, 1.1, 9.6]}, "c": {"300 K": [0.031, 0.31, 3.1, 25], "600 K": [0.025, 0.25, 2.5, 22], "900 K": [0.02, 0.2, 2.0, 18]}}, "fermi_level_below_the_valence_band_top_eV": {"300 K": [-0.13, -0.07, -0.01, 0.11], "600 K": [-0.32, -0.2, -0.08, 0.07], "900 K": [-0.54, -0.36, -0.18, 0.01]}, "conductivity_mass_in_electron_masses": {"300 K": [1.6, 1.6, 1.6, 2.0], "600 K": [1.9, 1.9, 2.0, 2.2], "900 K": [2.3, 2.3, 2.4, 2.5]}, "seebeck_mass_in_electron_masses": {"300 K": [2.6, 2.6, 2.6, 3.6], "600 K": [3.4, 3.4, 3.5, 4.1], "900 K": [3.9, 3.9, 4.0, 4.2]}, "highest_power_factor_over_relaxation_time_1e10_W_per_m_K2_s": {"300 K": 14, "600 K": 43, "900 K": 60}, "doping_at_that_power_factor_per_cm3": {"300 K": 1e+21, "600 K": 1e+21, "900 K": 1e+21}, "seebeck_coefficient_at_that_power_factor_microvolt_per_K": {"300 K": 99, "600 K": 183, "900 K": 232}, "with_a_coefficient_of_at_least_100_microvolt_per_K": {"highest_power_factor_over_relaxation_time_1e10_W_per_m_K2_s": {"300 K": 13}, "doping_at_that_power_factor_per_cm3": {"300 K": 9e+20}, "seebeck_coefficient_at_that_power_factor_microvolt_per_K": {"300 K": 100}}, "gap_of_these_bands_eV": 4.01}, "ground_state": {"method": "r²SCAN", "program": "dft", "energy_above_hull_meV_per_atom": 0, "magnetic_order": "none"}, "notes_on_the_results": {"notes": ["The bands have a gap of 4.01 eV, against a gap of 4.01 eV without spin–orbit coupling.", "The sums count the calculated bands' states within 1.2 eV of the band edges, with BoltzTraP2's limit on the Fermi function's argument (fd._FD_XMAX) set to 60. For the second set, our script finds the mean squared velocity at each energy in bins of 0.005 meV, on up to eight randomly shifted k-meshes.", "BoltzTraP2 interpolated the bands from 846 k-points that symmetry leaves distinct, and misses further points near the edges by about 1 meV. The crystal's lattice planes lie up to 12.4 Å apart, so each k-point near a band edge was put on a line of 16 across the zone, at right angles to those planes. As a check, the sums were repeated with lines of half as many, and with a Fourier series that is smoother from one line to the next, each time with other random shifts. That changes the given tables of Seebeck coefficients and conductivities by 3% or less, with a coefficient's size taken as at least 86 μV/K and at most 500.", "The values without an axis are for grains of all orientations side by side. It can conduct under 5% as well along a as it does at best, so the coefficient there is of little use.", "The highest power factor is sought among the dopings of 10¹⁷ to 10²¹ per cm³ that give the coefficient the carriers' own sign, and leave the Fermi level within 0.5 eV of the gap. At 300, 600 and 900 K it is still rising at one of those limits. At 300 K its coefficient is under 100 μV/K in size, so the carriers' own conduction of heat would leave a poor thermoelectric."]}, "run_times": {"this_property": ["r²SCAN+SOC single point with band energies, 3 runs (16 atoms, 40 k-points): from 16 s (bands at 36 k-points) to 46 s (bands at 147 k-points) on 16 vCPUs (AMD EPYC), summing to 80 s.", "r²SCAN+SOC single point with band energies, 3 runs (16 atoms, 40 k-points): from 45 s (bands at 222 k-points) to 51 s (bands at 221 k-points) on 16 vCPUs (Intel Xeon), summing to 2.4 min.", "BoltzTraP2, band interpolation and Boltzmann transport, 3 runs (16 atoms, 12 bands): from 19 s (463 irreducible k-points) to 28 s (846 irreducible k-points) on 4 vCPUs (AMD EPYC), summing to 75 s.", "Together these used 64 vCPU-minutes."]}}